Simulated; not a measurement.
{"material": "amorphous Si₀.₇Ta₀.₃O₁.₈₄N₀.₂ on 4H-SiC", "family": "amorphous insulators on GaN and silicon carbide", "design": {"channel": "4H-SiC", "host": "Si", "guest": "Ta", "share": 0.3, "nitrogen": 0.1}, "what": "one periodic stack of amorphous Si₀.₇Ta₀.₃O₁.₈₄N₀.₂ and 4H-SiC(0001), with two interfaces", "formula": "Ta10C120H24N8O73Si144", "method": "Quenched from the melt with the learned potential PET-MAD, and partly relaxed in r²SCAN with the channel's inner planes held. The barriers use this stack's line-up, HSE06 edges for the channel, and dielectric-dependent PBE0 edges for the vibrating glass. The channel is two mirrored halves, whose backs are capped with hydrogen and face each other across a gap.", "check_against_measurements": {"summary": "Barriers for holes were compared with 18 photoemission values from three groups, mostly of simple oxides on GaN. A change of insulator within one group's values was 0.63 eV off, against 1.03 eV for predicting no change, but among the metal oxides alone it was hardly better than predicting no change. Barriers for electrons failed the same check (1.6 eV off, no better than no change), and oxynitrides, the interface's own dipole and the other properties are unchecked.", "properties": {"barrier for holes": {"bar": "missed, with an error in a change of 0.63 eV, where 0.5 was allowed and predicting no change gives 1.03", "least_change_taken_as_resolved": "0.65 eV"}}, "failed": {"barrier for electrons": "an error in a change of 1.63 eV, against a bar of 0.50 and 1.60 for predicting no change"}}, "known_limit": "Against 12 measured cases on GaN and SiC, ten of this method's conduction edges were within about 0.8 eV, as often high as low. MgO's was about 3 eV too low, and that of an oxide of Al and Ti 1.5 eV too high. So a change in the barrier for electrons between insulators was no better than predicting none.", "caveats": ["By our own rule, a cell is partly crystallised if its cations' strongest Bragg peak is over half a perfect crystal's. Glassy ones have 0.15 to 0.4 of it, and some lie between.", "The hybrid's gaps of these glasses can miss those of real films by about 2 eV either way. Silica's is 9.9 eV against a measured 8.9 (Afanas'ev and Stesmans, 2000), and MgO's barriers on GaN are 2.3 eV for holes and 0.1 for electrons, against a measured 1.2 and 2.8 (Supardan and colleagues, 2019)."], "against_photoemission": "This very pair wasn't compared. In the check's SiO₂ on 4H-SiC, the insulator's conduction edge over the channel's valence edge is 0.13 eV above one group's measured value, and the barrier for holes is 0.88 eV above one group's measured value. Nitrogen moves the valence edge, and this design may miss by another amount.", "quench_ps": 13.8, "partly_crystallised": false, "strongest_bragg_peak_of_the_cations": 0.213, "barriers_ev": {"electrons": 1.561, "holes": 1.871}, "r2scan_gap_at_one_k_point_ev": 2.864, "largest_force_left_ev_angstrom": 0.091, "structure_from_learned_potential": {"lattice_angstrom": [[9.228, 5.328, 0.0], [-9.228, 5.328, 0.0], [0.0, 0.0, 46.396]], "sites_fractional": [["Si", 0.005, 0.5045, 0.5898], ["Si", 0.1629, 0.8331, 0.5896], ["Si", 0.999, 0.0037, 0.5894], ["Si", 0.1634, 0.337, 0.5924], ["Si", 0.3306, 0.6713, 0.5906], ["Si", 0.3311, 0.1718, 0.589], ["Si", 0.5006, 0.5064, 0.5902], ["Si", 0.669, 0.8398, 0.5903], ["Si", 0.4942, 0.0062, 0.5936], ["Si", 0.6673, 0.344, 0.5927], ["Si", 0.8331, 0.6717, 0.5892], ["Si", 0.8374, 0.1779, 0.5919], ["C", 0.1669, 0.6709, 0.5758], ["C", 0.3307, 0.0029, 0.577], ["C", 0.1647, 0.172, 0.5774], ["C", 0.3315, 0.503, 0.5785], ["C", 0.5, 0.8403, 0.5792], ["C", 0.5, 0.338, 0.5773], ["C", 0.6657, 0.6717, 0.5759], ["C", 0.8337, 0.008, 0.5771], ["C", 0.6646, 0.1724, 0.5802], ["C", 0.8351, 0.5039, 0.5776], ["C", 0.9995, 0.837, 0.5763], ["C", 0.0017, 0.3379, 0.5764], ["Si", 0.1666, 0.6672, 0.5358], ["Si", 0.3332, 0.0002, 0.5364], ["Si", 0.1659, 0.1678, 0.5364], ["Si", 0.3326, 0.5002, 0.5369], ["Si", 0.5001, 0.835, 0.5372], ["Si", 0.5006, 0.3341, 0.5365], ["Si", 0.6663, 0.6675, 0.5359], ["Si", 0.8334, 0.0017, 0.5364], ["Si", 0.666, 0.1677, 0.5376], ["Si", 0.8333, 0.5002, 0.5366], ["Si", 0.9998, 0.8337, 0.5359], ["Si", 0.0005, 0.3338, 0.5363], ["C", 0.1667, 0.5, 0.5229], ["C", 0.3333, 0.8333, 0.5229], ["C", 0.1667, 1.0, 0.5229], ["C", 0.3333, 0.3333, 0.5229], ["C", 0.5, 0.6667, 0.5229], ["C", 0.5, 0.1667, 0.5229], ["C", 0.6667, 0.5, 0.5229], ["C", 0.8333, 0.8333, 0.5229], ["C", 0.6667, 1.0, 0.5229], ["C", 0.8333, 0.3333, 0.5229], ["C", 0.0, 0.6667, 0.5229], ["C", 0.0, 0.1667, 0.5229], ["Si", 0.1667, 0.5, 0.4821], ["Si", 0.3333, 0.8333, 0.4821], ["Si", 0.1667, 1.0, 0.4821], ["Si", 0.3333, 0.3333, 0.4821], ["Si", 0.5, 0.6667, 0.4821], ["Si", 0.5, 0.1667, 0.4821], ["Si", 0.6667, 0.5, 0.4821], ["Si", 0.8333, 0.8333, 0.4821], ["Si", 0.6667, 1.0, 0.4821], ["Si", 0.8333, 0.3333, 0.4821], ["Si", 0.0, 0.6667, 0.4821], ["Si", 0.0, 0.1667, 0.4821], ["C", 0.1667, 0.6667, 0.4685], ["C", 0.3333, 0.0, 0.4685], ["C", 0.1667, 0.1667, 0.4685], ["C", 0.3333, 0.5, 0.4685], ["C", 0.5, 0.8333, 0.4685], ["C", 0.5, 0.3333, 0.4685], ["C", 0.6667, 0.6667, 0.4685], ["C", 0.8333, 0.0, 0.4685], ["C", 0.6667, 0.1667, 0.4685], ["C", 0.8333, 0.5, 0.4685], ["C", 0.0, 0.8333, 0.4685], ["C", 0.0, 0.3333, 0.4685], ["Si", 0.1667, 0.6667, 0.4278], ["Si", 0.3333, 0.0, 0.4278], ["Si", 0.1667, 0.1667, 0.4278], ["Si", 0.3333, 0.5, 0.4278], ["Si", 0.5, 0.8333, 0.4278], ["Si", 0.5, 0.3333, 0.4278], ["Si", 0.6667, 0.6667, 0.4278], ["Si", 0.8333, 0.0, 0.4278], ["Si", 0.6667, 0.1667, 0.4278], ["Si", 0.8333, 0.5, 0.4278], ["Si", 0.0, 0.8333, 0.4278], ["Si", 0.0, 0.3333, 0.4278], ["C", 1.0, 0.5, 0.4144], ["C", 0.1667, 0.8333, 0.4144], ["C", 0.0, 0.0, 0.4144], ["C", 0.1667, 0.3333, 0.4144], ["C", 0.3333, 0.6667, 0.4144], ["C", 0.3333, 0.1667, 0.4144], ["C", 0.5, 0.5, 0.4144], ["C", 0.6667, 0.8333, 0.4144], ["C", 0.5, 1.0, 0.4144], ["C", 0.6667, 0.3333, 0.4144], ["C", 0.8333, 0.6667, 0.4144], ["C", 0.8333, 0.1667, 0.4144], ["Si", 1.0, 0.5, 0.3736], ["Si", 0.1667, 0.8333, 0.3736], ["Si", 0.0, 0.0, 0.3736], ["Si", 0.1667, 0.3333, 0.3736], ["Si", 0.3333, 0.6667, 0.3736], ["Si", 0.3333, 0.1667, 0.3736], ["Si", 0.5, 0.5, 0.3736], ["Si", 0.6667, 0.8333, 0.3736], ["Si", 0.5, 1.0, 0.3736], ["Si", 0.6667, 0.3333, 0.3736], ["Si", 0.8333, 0.6667, 0.3736], ["Si", 0.8333, 0.1667, 0.3736], ["C", 0.1667, 0.6667, 0.36], ["C", 0.3333, 0.0, 0.36], ["C", 0.1667, 0.1667, 0.36], ["C", 0.3333, 0.5, 0.36], ["C", 0.5, 0.8333, 0.36], ["C", 0.5, 0.3333, 0.36], ["C", 0.6667, 0.6667, 0.36], ["C", 0.8333, 0.0, 0.36], ["C", 0.6667, 0.1667, 0.36], ["C", 0.8333, 0.5, 0.36], ["C", 0.0, 0.8333, 0.36], ["C", 0.0, 0.3333, 0.36], ["H", 0.1667, 0.6667, 0.3369], ["H", 0.3333, 0.0, 0.3369], ["H", 0.1667, 0.1667, 0.3369], ["H", 0.3333, 0.5, 0.3369], ["H", 0.5, 0.8333, 0.3369], ["H", 0.5, 0.3333, 0.3369], ["H", 0.6667, 0.6667, 0.3369], ["H", 0.8333, 0.0, 0.3369], ["H", 0.6667, 0.1667, 0.3369], ["H", 0.8333, 0.5, 0.3369], ["H", 0.0, 0.8333, 0.3369], ["H", 0.0, 0.3333, 0.3369], ["Si", 0.9971, 0.4977, 0.0004], ["Si", 0.1687, 0.8415, 0.9987], ["Si", 0.9954, 0.0014, 0.9994], ["Si", 0.1708, 0.3355, 0.001], ["Si", 0.3354, 0.6713, 0.9996], ["Si", 0.3331, 0.1695, 0.0004], ["Si", 0.5011, 0.5035, 0.0013], ["Si", 0.67, 0.8402, 0.9998], ["Si", 0.4974, 0.0054, 0.9983], ["Si", 0.6667, 0.337, 0.0007], ["Si", 0.833, 0.6652, 0.0012], ["Si", 0.835, 0.1671, 0.9996], ["C", 0.1661, 0.6705, 0.0117], ["C", 0.3338, 0.0039, 0.0137], ["C", 0.1657, 0.1657, 0.0133], ["C", 0.3348, 0.5049, 0.014], ["C", 0.5009, 0.8391, 0.0123], ["C", 0.4983, 0.3345, 0.0141], ["C", 0.6672, 0.6708, 0.0135], ["C", 0.8338, 0.0028, 0.0148], ["C", 0.6669, 0.1682, 0.0121], ["C", 0.8335, 0.4996, 0.0149], ["C", 0.0006, 0.8361, 0.0125], ["C", 0.0017, 0.3335, 0.0133], ["Si", 0.1665, 0.6676, 0.0536], ["Si", 0.3335, 0.0007, 0.0543], ["Si", 0.1663, 0.166, 0.0543], ["Si", 0.3336, 0.5012, 0.0545], ["Si", 0.5004, 0.8348, 0.0537], ["Si", 0.4994, 0.3331, 0.0546], ["Si", 0.6667, 0.6677, 0.0543], ["Si", 0.8335, 0.0005, 0.0546], ["Si", 0.6666, 0.1664, 0.0537], ["Si", 0.8334, 0.4997, 0.0548], ["Si", 0.0004, 0.8341, 0.0538], ["Si", 1.0, 0.3329, 0.0542], ["C", 0.1667, 0.5, 0.0677], ["C", 0.3333, 0.8333, 0.0677], ["C", 0.1667, 1.0, 0.0677], ["C", 0.3333, 0.3333, 0.0677], ["C", 0.5, 0.6667, 0.0677], ["C", 0.5, 0.1667, 0.0677], ["C", 0.6667, 0.5, 0.0677], ["C", 0.8333, 0.8333, 0.0677], ["C", 0.6667, 1.0, 0.0677], ["C", 0.8333, 0.3333, 0.0677], ["C", 0.0, 0.6667, 0.0677], ["C", 0.0, 0.1667, 0.0677], ["Si", 0.1667, 0.5, 0.1085], ["Si", 0.3333, 0.8333, 0.1085], ["Si", 0.1667, 1.0, 0.1085], ["Si", 0.3333, 0.3333, 0.1085], ["Si", 0.5, 0.6667, 0.1085], ["Si", 0.5, 0.1667, 0.1085], ["Si", 0.6667, 0.5, 0.1085], ["Si", 0.8333, 0.8333, 0.1085], ["Si", 0.6667, 1.0, 0.1085], ["Si", 0.8333, 0.3333, 0.1085], ["Si", 0.0, 0.6667, 0.1085], ["Si", 0.0, 0.1667, 0.1085], ["C", 0.1667, 0.6667, 0.1221], ["C", 0.3333, 0.0, 0.1221], ["C", 0.1667, 0.1667, 0.1221], ["C", 0.3333, 0.5, 0.1221], ["C", 0.5, 0.8333, 0.1221], ["C", 0.5, 0.3333, 0.1221], ["C", 0.6667, 0.6667, 0.1221], ["C", 0.8333, 0.0, 0.1221], ["C", 0.6667, 0.1667, 0.1221], ["C", 0.8333, 0.5, 0.1221], ["C", 0.0, 0.8333, 0.1221], ["C", 0.0, 0.3333, 0.1221], ["Si", 0.1667, 0.6667, 0.1628], ["Si", 0.3333, 0.0, 0.1628], ["Si", 0.1667, 0.1667, 0.1628], ["Si", 0.3333, 0.5, 0.1628], ["Si", 0.5, 0.8333, 0.1628], ["Si", 0.5, 0.3333, 0.1628], ["Si", 0.6667, 0.6667, 0.1628], ["Si", 0.8333, 0.0, 0.1628], ["Si", 0.6667, 0.1667, 0.1628], ["Si", 0.8333, 0.5, 0.1628], ["Si", 0.0, 0.8333, 0.1628], ["Si", 0.0, 0.3333, 0.1628], ["C", 1.0, 0.5, 0.1763], ["C", 0.1667, 0.8333, 0.1763], ["C", 0.0, 0.0, 0.1763], ["C", 0.1667, 0.3333, 0.1763], ["C", 0.3333, 0.6667, 0.1763], ["C", 0.3333, 0.1667, 0.1763], ["C", 0.5, 0.5, 0.1763], ["C", 0.6667, 0.8333, 0.1763], ["C", 0.5, 1.0, 0.1763], ["C", 0.6667, 0.3333, 0.1763], ["C", 0.8333, 0.6667, 0.1763], ["C", 0.8333, 0.1667, 0.1763], ["Si", 1.0, 0.5, 0.2171], ["Si", 0.1667, 0.8333, 0.2171], ["Si", 0.0, 0.0, 0.2171], ["Si", 0.1667, 0.3333, 0.2171], ["Si", 0.3333, 0.6667, 0.2171], ["Si", 0.3333, 0.1667, 0.2171], ["Si", 0.5, 0.5, 0.2171], ["Si", 0.6667, 0.8333, 0.2171], ["Si", 0.5, 1.0, 0.2171], ["Si", 0.6667, 0.3333, 0.2171], ["Si", 0.8333, 0.6667, 0.2171], ["Si", 0.8333, 0.1667, 0.2171], ["C", 0.1667, 0.6667, 0.2307], ["C", 0.3333, 0.0, 0.2307], ["C", 0.1667, 0.1667, 0.2307], ["C", 0.3333, 0.5, 0.2307], ["C", 0.5, 0.8333, 0.2307], ["C", 0.5, 0.3333, 0.2307], ["C", 0.6667, 0.6667, 0.2307], ["C", 0.8333, 0.0, 0.2307], ["C", 0.6667, 0.1667, 0.2307], ["C", 0.8333, 0.5, 0.2307], ["C", 0.0, 0.8333, 0.2307], ["C", 0.0, 0.3333, 0.2307], ["H", 0.1667, 0.6667, 0.2537], ["H", 0.3333, 0.0, 0.2537], ["H", 0.1667, 0.1667, 0.2537], ["H", 0.3333, 0.5, 0.2537], ["H", 0.5, 0.8333, 0.2537], ["H", 0.5, 0.3333, 0.2537], ["H", 0.6667, 0.6667, 0.2537], ["H", 0.8333, 0.0, 0.2537], ["H", 0.6667, 0.1667, 0.2537], ["H", 0.8333, 0.5, 0.2537], ["H", 0.0, 0.8333, 0.2537], ["H", 0.0, 0.3333, 0.2537], ["N", 0.8218, 0.993, 0.913], ["O", 0.037, 0.5088, 0.6738], ["O", 0.6648, 0.5593, 0.6739], ["O", 0.8811, 0.9392, 0.8645], ["O", 0.695, 0.9226, 0.7499], ["Si", 0.4295, 0.704, 0.706], ["O", 0.9478, 0.1137, 0.7344], ["O", 0.8592, 0.2945, 0.726], ["O", 0.4408, 0.8339, 0.7267], ["O", 0.4721, 0.0156, 0.9628], ["Ta", 0.186, 0.6718, 0.6544], ["O", 0.1926, 0.0403, 0.6779], ["Ta", 0.7498, 0.7909, 0.8932], ["O", 0.9432, 0.8036, 0.8217], ["O", 0.3164, 0.5189, 0.9211], ["O", 0.5868, 0.7514, 0.6929], ["N", 0.5667, 0.7139, 0.877], ["O", 0.5429, 0.0219, 0.7742], ["Ta", 0.4219, 0.7516, 0.8681], ["O", 0.0641, 0.823, 0.722], ["O", 0.3024, 0.3868, 0.8601], ["O", 0.6749, 0.2741, 0.8728], ["O", 0.679, 0.7287, 0.8019], ["O", 0.4598, 0.7307, 0.775], ["N", 0.8901, 0.517, 0.8413], ["Si", 0.2639, 0.3806, 0.7187], ["O", 0.7166, 0.3174, 0.7695], ["Ta", 0.1587, 0.3826, 0.8875], ["O", 0.3464, 0.6805, 0.9647], ["O", 0.178, 0.8466, 0.8666], ["Si", 0.9947, 0.4976, 0.9316], ["O", 0.4424, 0.2938, 0.7602], ["Si", 0.7133, 0.7139, 0.6905], ["O", 0.8672, 0.5359, 0.7315], ["N", 0.1193, 0.3322, 0.6969], ["O", 0.4652, 0.0132, 0.629], ["O", 0.4099, 0.7992, 0.91], ["O", 0.1906, 0.8775, 0.9634], ["Si", 0.5007, 0.6592, 0.8017], ["O", 0.1498, 0.333, 0.6282], ["O", 0.339, 0.1445, 0.8594], ["O", 0.4576, 0.9829, 0.8646], ["O", 0.9739, 0.0038, 0.9642], ["O", 0.2013, 0.252, 0.9095], ["Si", 0.9068, 0.7015, 0.736], ["Ta", 0.3871, 0.3196, 0.8352], ["O", 0.9153, 0.9691, 0.7832], ["O", 0.8374, 0.1504, 0.9642], ["O", 0.3669, 0.3145, 0.708], ["O", 0.5091, 0.3788, 0.9194], ["Ta", 0.6957, 0.5017, 0.9389], ["O", 0.6707, 0.3822, 0.628], ["O", 0.861, 0.2108, 0.6263], ["Si", 0.8666, 0.069, 0.8784], ["Ta", 0.9784, 0.7111, 0.8517], ["Si", 0.6246, 0.1225, 0.8557], ["O", 0.6959, 0.8471, 0.6254], ["O", 0.2372, 0.5804, 0.8724], ["Ta", 0.009, 0.3303, 0.6552], ["O", 0.9969, 0.2276, 0.8692], ["O", 0.8428, 0.8448, 0.6722], ["O", 0.2695, 0.2082, 0.8035], ["Si", 0.6672, 0.5268, 0.6398], ["O", 0.5004, 0.4917, 0.9661], ["N", 0.1604, 0.8254, 0.6275], ["N", 0.4167, 0.4748, 0.8018], ["O", 0.3145, 0.6737, 0.6255], ["O", 0.5919, 0.4136, 0.8385], ["O", 0.7784, 0.7173, 0.7215], ["O", 0.8699, 0.1766, 0.6791], ["O", 0.1993, 0.3349, 0.9666], ["Si", 0.9505, 0.2277, 0.7108], ["O", 0.2234, 0.3316, 0.7532], ["Si", 0.8499, 0.8039, 0.7939], ["O", 0.3711, 0.5541, 0.7229], ["O", 0.6615, 0.3492, 0.966], ["Si", 0.762, 0.3628, 0.7359], ["Si", 0.6826, 0.173, 0.7876], ["O", 0.0306, 0.5086, 0.6247], ["Si", 0.8494, 0.0442, 0.7628], ["N", 0.6603, 0.2069, 0.8227], ["Si", 0.5305, 0.8805, 0.7571], ["Si", 0.439, 0.2402, 0.7274], ["Si", 0.7219, 0.3738, 0.8423], ["Si", 0.3312, 0.0145, 0.9477], ["O", 0.3223, 0.6674, 0.6791], ["O", 0.717, 0.0483, 0.8643], ["O", 0.5191, 0.5117, 0.6254], ["Ta", 0.3404, 0.3597, 0.9377], ["O", 0.1475, 0.6458, 0.9266], ["O", 0.3327, 0.1638, 0.9626], ["O", 0.852, 0.4995, 0.9202], ["O", 0.2544, 0.8554, 0.6807], ["O", 0.3238, 0.0215, 0.9127], ["O", 0.9825, 0.4738, 0.966], ["Si", 0.3154, 0.0025, 0.8768], ["Si", 0.3341, 0.3348, 0.7778], ["O", 0.8577, 0.6973, 0.881], ["O", 0.6896, 0.8668, 0.9648], ["Si", 0.2041, 0.9434, 0.7043], ["O", 0.8951, 0.7234, 0.7699], ["N", 0.8191, 0.6788, 0.6262], ["Ta", 0.2889, 0.0017, 0.6462], ["O", 0.3178, 0.1632, 0.6245], ["O", 0.6952, 0.6709, 0.9258], ["O", 0.8237, 0.153, 0.7832], ["O", 0.607, 0.2954, 0.7185], ["O", 0.3351, 0.0615, 0.7244], ["Si", 0.8318, 0.0063, 0.9494], ["O", 0.9843, 0.9822, 0.6248], ["Si", 0.8392, 0.8434, 0.6378], ["O", 0.4473, 0.7255, 0.8282], ["O", 0.0173, 0.3803, 0.914], ["O", 0.8256, 0.6424, 0.967], ["Si", 0.3089, 0.6683, 0.9308]]}, "structure_after_r2scan": {"lattice_angstrom": [[9.228, 5.328, 0.0], [-9.228, 5.328, 0.0], [0.0, 0.0, 46.396]], "sites_fractional": [["Si", 0.0042, 0.5066, 0.5891], ["Si", 0.1647, 0.8302, 0.5895], ["Si", 0.9977, 0.9991, 0.5901], ["Si", 0.1648, 0.3339, 0.5919], ["Si", 0.3316, 0.6681, 0.5899], ["Si", 0.3302, 0.1661, 0.5898], ["Si", 0.501, 0.5023, 0.5902], ["Si", 0.6691, 0.8362, 0.5905], ["Si", 0.496, 0.0027, 0.5934], ["Si", 0.6677, 0.3396, 0.5918], ["Si", 0.8325, 0.6682, 0.5891], ["Si", 0.8388, 0.1742, 0.5924], ["C", 0.1693, 0.6695, 0.5751], ["C", 0.3324, 0.0005, 0.5769], ["C", 0.1643, 0.1676, 0.5778], ["C", 0.3327, 0.5003, 0.5783], ["C", 0.5009, 0.8372, 0.5791], ["C", 0.4985, 0.3332, 0.5773], ["C", 0.6653, 0.6687, 0.5758], ["C", 0.8339, 0.0049, 0.5773], ["C", 0.6666, 0.1694, 0.5802], ["C", 0.8337, 0.5014, 0.5768], ["C", 0.0001, 0.8343, 0.5765], ["C", 0.0021, 0.3372, 0.577], ["Si", 0.1672, 0.6673, 0.5355], ["Si", 0.3334, 0.9998, 0.5364], ["Si", 0.1657, 0.1667, 0.5366], ["Si", 0.3329, 0.4997, 0.5368], ["Si", 0.5003, 0.8345, 0.5371], ["Si", 0.4999, 0.333, 0.5366], ["Si", 0.6662, 0.667, 0.536], ["Si", 0.8335, 0.0012, 0.5367], ["Si", 0.6665, 0.167, 0.5376], ["Si", 0.8331, 0.4999, 0.5363], ["Si", 0.0, 0.8333, 0.5361], ["Si", 0.0004, 0.3336, 0.5366], ["C", 0.1667, 0.5, 0.5229], ["C", 0.3333, 0.8333, 0.5229], ["C", 0.1667, 1.0, 0.5229], ["C", 0.3333, 0.3333, 0.5229], ["C", 0.5, 0.6667, 0.5229], ["C", 0.5, 0.1667, 0.5229], ["C", 0.6667, 0.5, 0.5229], ["C", 0.8333, 0.8333, 0.5229], ["C", 0.6667, 1.0, 0.5229], ["C", 0.8333, 0.3333, 0.5229], ["C", 0.0, 0.6667, 0.5229], ["C", 0.0, 0.1667, 0.5229], ["Si", 0.1667, 0.5, 0.4821], ["Si", 0.3333, 0.8333, 0.4821], ["Si", 0.1667, 1.0, 0.4821], ["Si", 0.3333, 0.3333, 0.4821], ["Si", 0.5, 0.6667, 0.4821], ["Si", 0.5, 0.1667, 0.4821], ["Si", 0.6667, 0.5, 0.4821], ["Si", 0.8333, 0.8333, 0.4821], ["Si", 0.6667, 1.0, 0.4821], ["Si", 0.8333, 0.3333, 0.4821], ["Si", 0.0, 0.6667, 0.4821], ["Si", 0.0, 0.1667, 0.4821], ["C", 0.1667, 0.6667, 0.4685], ["C", 0.3333, 0.0, 0.4685], ["C", 0.1667, 0.1667, 0.4685], ["C", 0.3333, 0.5, 0.4685], ["C", 0.5, 0.8333, 0.4685], ["C", 0.5, 0.3333, 0.4685], ["C", 0.6667, 0.6667, 0.4685], ["C", 0.8333, 0.0, 0.4685], ["C", 0.6667, 0.1667, 0.4685], ["C", 0.8333, 0.5, 0.4685], ["C", 0.0, 0.8333, 0.4685], ["C", 0.0, 0.3333, 0.4685], ["Si", 0.1667, 0.6667, 0.4278], ["Si", 0.3333, 0.0, 0.4278], ["Si", 0.1667, 0.1667, 0.4278], ["Si", 0.3333, 0.5, 0.4278], ["Si", 0.5, 0.8333, 0.4278], ["Si", 0.5, 0.3333, 0.4278], ["Si", 0.6667, 0.6667, 0.4278], ["Si", 0.8333, 0.0, 0.4278], ["Si", 0.6667, 0.1667, 0.4278], ["Si", 0.8333, 0.5, 0.4278], ["Si", 0.0, 0.8333, 0.4278], ["Si", 0.0, 0.3333, 0.4278], ["C", 1.0, 0.5, 0.4144], ["C", 0.1667, 0.8333, 0.4144], ["C", 0.0, 0.0, 0.4144], ["C", 0.1667, 0.3333, 0.4144], ["C", 0.3333, 0.6667, 0.4144], ["C", 0.3333, 0.1667, 0.4144], ["C", 0.5, 0.5, 0.4144], ["C", 0.6667, 0.8333, 0.4144], ["C", 0.5, 1.0, 0.4144], ["C", 0.6667, 0.3333, 0.4144], ["C", 0.8333, 0.6667, 0.4144], ["C", 0.8333, 0.1667, 0.4144], ["Si", 1.0, 0.5, 0.3736], ["Si", 0.1667, 0.8333, 0.3736], ["Si", 0.0, 0.0, 0.3736], ["Si", 0.1667, 0.3333, 0.3736], ["Si", 0.3333, 0.6667, 0.3736], ["Si", 0.3333, 0.1667, 0.3736], ["Si", 0.5, 0.5, 0.3736], ["Si", 0.6667, 0.8333, 0.3736], ["Si", 0.5, 1.0, 0.3736], ["Si", 0.6667, 0.3333, 0.3736], ["Si", 0.8333, 0.6667, 0.3736], ["Si", 0.8333, 0.1667, 0.3736], ["C", 0.1667, 0.6667, 0.36], ["C", 0.3333, 0.0, 0.36], ["C", 0.1667, 0.1667, 0.36], ["C", 0.3333, 0.5, 0.36], ["C", 0.5, 0.8333, 0.36], ["C", 0.5, 0.3333, 0.36], ["C", 0.6667, 0.6667, 0.36], ["C", 0.8333, 0.0, 0.36], ["C", 0.6667, 0.1667, 0.36], ["C", 0.8333, 0.5, 0.36], ["C", 0.0, 0.8333, 0.36], ["C", 0.0, 0.3333, 0.36], ["H", 0.1667, 0.6667, 0.3369], ["H", 0.3333, 0.0, 0.3369], ["H", 0.1667, 0.1667, 0.3369], ["H", 0.3333, 0.5, 0.3369], ["H", 0.5, 0.8333, 0.3369], ["H", 0.5, 0.3333, 0.3369], ["H", 0.6667, 0.6667, 0.3369], ["H", 0.8333, 0.0, 0.3369], ["H", 0.6667, 0.1667, 0.3369], ["H", 0.8333, 0.5, 0.3369], ["H", 0.0, 0.8333, 0.3369], ["H", 0.0, 0.3333, 0.3369], ["Si", 0.9971, 0.4928, 0.0003], ["Si", 0.1674, 0.8352, 0.9991], ["Si", 0.9946, 0.9964, 0.9996], ["Si", 0.1706, 0.3306, 0.0009], ["Si", 0.3347, 0.6658, 0.9994], ["Si", 0.3321, 0.1633, 0.0006], ["Si", 0.5006, 0.4983, 0.0011], ["Si", 0.6689, 0.8344, 0.9999], ["Si", 0.4972, 0.9997, 0.9987], ["Si", 0.6666, 0.3316, 0.0011], ["Si", 0.8327, 0.66, 0.001], ["Si", 0.8339, 0.1614, 0.9992], ["C", 0.1657, 0.6655, 0.0117], ["C", 0.3331, 0.9989, 0.0139], ["C", 0.1652, 0.161, 0.0133], ["C", 0.3345, 0.5006, 0.0138], ["C", 0.4999, 0.8338, 0.0123], ["C", 0.4979, 0.3298, 0.014], ["C", 0.6669, 0.666, 0.0133], ["C", 0.8328, 0.9982, 0.0148], ["C", 0.6667, 0.1635, 0.0123], ["C", 0.8337, 0.4954, 0.0149], ["C", 0.9996, 0.8314, 0.0125], ["C", 0.0012, 0.3287, 0.0131], ["Si", 0.1663, 0.6666, 0.0536], ["Si", 0.3333, 1.0, 0.0544], ["Si", 0.1661, 0.1651, 0.0542], ["Si", 0.3336, 0.5005, 0.0543], ["Si", 0.5002, 0.8338, 0.0537], ["Si", 0.4992, 0.3323, 0.0545], ["Si", 0.6666, 0.6668, 0.0542], ["Si", 0.8333, 0.9998, 0.0545], ["Si", 0.6667, 0.1656, 0.0537], ["Si", 0.8335, 0.499, 0.0547], ["Si", 0.0001, 0.8332, 0.0538], ["Si", 0.9999, 0.3319, 0.054], ["C", 0.1667, 0.5, 0.0677], ["C", 0.3333, 0.8333, 0.0677], ["C", 0.1667, 1.0, 0.0677], ["C", 0.3333, 0.3333, 0.0677], ["C", 0.5, 0.6667, 0.0677], ["C", 0.5, 0.1667, 0.0677], ["C", 0.6667, 0.5, 0.0677], ["C", 0.8333, 0.8333, 0.0677], ["C", 0.6667, 1.0, 0.0677], ["C", 0.8333, 0.3333, 0.0677], ["C", 0.0, 0.6667, 0.0677], ["C", 0.0, 0.1667, 0.0677], ["Si", 0.1667, 0.5, 0.1085], ["Si", 0.3333, 0.8333, 0.1085], ["Si", 0.1667, 1.0, 0.1085], ["Si", 0.3333, 0.3333, 0.1085], ["Si", 0.5, 0.6667, 0.1085], ["Si", 0.5, 0.1667, 0.1085], ["Si", 0.6667, 0.5, 0.1085], ["Si", 0.8333, 0.8333, 0.1085], ["Si", 0.6667, 1.0, 0.1085], ["Si", 0.8333, 0.3333, 0.1085], ["Si", 0.0, 0.6667, 0.1085], ["Si", 0.0, 0.1667, 0.1085], ["C", 0.1667, 0.6667, 0.1221], ["C", 0.3333, 0.0, 0.1221], ["C", 0.1667, 0.1667, 0.1221], ["C", 0.3333, 0.5, 0.1221], ["C", 0.5, 0.8333, 0.1221], ["C", 0.5, 0.3333, 0.1221], ["C", 0.6667, 0.6667, 0.1221], ["C", 0.8333, 0.0, 0.1221], ["C", 0.6667, 0.1667, 0.1221], ["C", 0.8333, 0.5, 0.1221], ["C", 0.0, 0.8333, 0.1221], ["C", 0.0, 0.3333, 0.1221], ["Si", 0.1667, 0.6667, 0.1628], ["Si", 0.3333, 0.0, 0.1628], ["Si", 0.1667, 0.1667, 0.1628], ["Si", 0.3333, 0.5, 0.1628], ["Si", 0.5, 0.8333, 0.1628], ["Si", 0.5, 0.3333, 0.1628], ["Si", 0.6667, 0.6667, 0.1628], ["Si", 0.8333, 0.0, 0.1628], ["Si", 0.6667, 0.1667, 0.1628], ["Si", 0.8333, 0.5, 0.1628], ["Si", 0.0, 0.8333, 0.1628], ["Si", 0.0, 0.3333, 0.1628], ["C", 1.0, 0.5, 0.1763], ["C", 0.1667, 0.8333, 0.1763], ["C", 0.0, 0.0, 0.1763], ["C", 0.1667, 0.3333, 0.1763], ["C", 0.3333, 0.6667, 0.1763], ["C", 0.3333, 0.1667, 0.1763], ["C", 0.5, 0.5, 0.1763], ["C", 0.6667, 0.8333, 0.1763], ["C", 0.5, 1.0, 0.1763], ["C", 0.6667, 0.3333, 0.1763], ["C", 0.8333, 0.6667, 0.1763], ["C", 0.8333, 0.1667, 0.1763], ["Si", 1.0, 0.5, 0.2171], ["Si", 0.1667, 0.8333, 0.2171], ["Si", 0.0, 0.0, 0.2171], ["Si", 0.1667, 0.3333, 0.2171], ["Si", 0.3333, 0.6667, 0.2171], ["Si", 0.3333, 0.1667, 0.2171], ["Si", 0.5, 0.5, 0.2171], ["Si", 0.6667, 0.8333, 0.2171], ["Si", 0.5, 1.0, 0.2171], ["Si", 0.6667, 0.3333, 0.2171], ["Si", 0.8333, 0.6667, 0.2171], ["Si", 0.8333, 0.1667, 0.2171], ["C", 0.1667, 0.6667, 0.2307], ["C", 0.3333, 0.0, 0.2307], ["C", 0.1667, 0.1667, 0.2307], ["C", 0.3333, 0.5, 0.2307], ["C", 0.5, 0.8333, 0.2307], ["C", 0.5, 0.3333, 0.2307], ["C", 0.6667, 0.6667, 0.2307], ["C", 0.8333, 0.0, 0.2307], ["C", 0.6667, 0.1667, 0.2307], ["C", 0.8333, 0.5, 0.2307], ["C", 0.0, 0.8333, 0.2307], ["C", 0.0, 0.3333, 0.2307], ["H", 0.1667, 0.6667, 0.2537], ["H", 0.3333, 0.0, 0.2537], ["H", 0.1667, 0.1667, 0.2537], ["H", 0.3333, 0.5, 0.2537], ["H", 0.5, 0.8333, 0.2537], ["H", 0.5, 0.3333, 0.2537], ["H", 0.6667, 0.6667, 0.2537], ["H", 0.8333, 0.0, 0.2537], ["H", 0.6667, 0.1667, 0.2537], ["H", 0.8333, 0.5, 0.2537], ["H", 0.0, 0.8333, 0.2537], ["H", 0.0, 0.3333, 0.2537], ["N", 0.8208, 0.9745, 0.9132], ["O", 0.0321, 0.4558, 0.6704], ["O", 0.6662, 0.5361, 0.6736], ["O", 0.8921, 0.9185, 0.8657], ["O", 0.6874, 0.8787, 0.7491], ["Si", 0.4149, 0.6589, 0.7053], ["O", 0.9446, 0.0653, 0.7357], ["O", 0.8589, 0.2495, 0.7256], ["O", 0.4276, 0.7868, 0.727], ["O", 0.4717, 0.0056, 0.9632], ["Ta", 0.1782, 0.6443, 0.6525], ["O", 0.1859, 0.006, 0.6798], ["Ta", 0.7512, 0.7679, 0.8929], ["O", 0.9387, 0.7574, 0.8216], ["O", 0.3156, 0.5004, 0.921], ["O", 0.5754, 0.7141, 0.6927], ["N", 0.5675, 0.6828, 0.8767], ["O", 0.5379, 0.9781, 0.7742], ["Ta", 0.4244, 0.7226, 0.8674], ["O", 0.0572, 0.7756, 0.7216], ["O", 0.2957, 0.3524, 0.8601], ["O", 0.672, 0.2336, 0.8731], ["O", 0.6748, 0.6821, 0.8019], ["O", 0.4558, 0.6866, 0.7748], ["N", 0.8871, 0.4783, 0.843], ["Si", 0.2643, 0.3359, 0.7194], ["O", 0.7191, 0.2736, 0.7691], ["Ta", 0.1563, 0.3584, 0.8876], ["O", 0.3461, 0.6702, 0.9643], ["O", 0.174, 0.8125, 0.8683], ["Si", 0.9966, 0.4819, 0.9314], ["O", 0.4409, 0.2466, 0.7612], ["Si", 0.7093, 0.6873, 0.6908], ["O", 0.8559, 0.4888, 0.7295], ["N", 0.1167, 0.2807, 0.6981], ["O", 0.4699, 0.0055, 0.6289], ["O", 0.4133, 0.7762, 0.9088], ["O", 0.1887, 0.8669, 0.9637], ["Si", 0.4976, 0.6169, 0.8017], ["O", 0.1563, 0.3268, 0.6277], ["O", 0.3346, 0.1088, 0.8603], ["O", 0.4533, 0.9485, 0.8643], ["O", 0.9725, 0.9956, 0.9644], ["O", 0.2006, 0.2321, 0.9104], ["Si", 0.8983, 0.6548, 0.7353], ["Ta", 0.3821, 0.2826, 0.8361], ["O", 0.9081, 0.917, 0.7827], ["O", 0.8331, 0.1392, 0.9639], ["O", 0.3698, 0.2724, 0.7089], ["O", 0.5115, 0.3646, 0.9199], ["Ta", 0.6983, 0.4891, 0.9391], ["O", 0.672, 0.3733, 0.627], ["O", 0.8659, 0.1981, 0.6271], ["Si", 0.8673, 0.0447, 0.8787], ["Ta", 0.9739, 0.6718, 0.8529], ["Si", 0.6213, 0.0843, 0.8554], ["O", 0.6938, 0.8402, 0.6257], ["O", 0.2376, 0.5536, 0.8715], ["Ta", 0.0137, 0.2821, 0.6578], ["O", 0.9921, 0.2056, 0.8694], ["O", 0.8346, 0.8245, 0.6729], ["O", 0.2671, 0.167, 0.8046], ["Si", 0.6678, 0.5158, 0.6392], ["O", 0.5008, 0.4825, 0.9658], ["N", 0.167, 0.8203, 0.6272], ["N", 0.4132, 0.4329, 0.8018], ["O", 0.3179, 0.6665, 0.6252], ["O", 0.5874, 0.3745, 0.8396], ["O", 0.7756, 0.6822, 0.7213], ["O", 0.8694, 0.1214, 0.68], ["O", 0.2002, 0.3266, 0.9666], ["Si", 0.9469, 0.1758, 0.7117], ["O", 0.2238, 0.2871, 0.7537], ["Si", 0.8442, 0.7529, 0.7937], ["O", 0.3664, 0.5102, 0.7222], ["O", 0.6627, 0.339, 0.9663], ["Si", 0.7591, 0.3153, 0.7353], ["Si", 0.6785, 0.1285, 0.7876], ["O", 0.0273, 0.5322, 0.6233], ["Si", 0.8411, 0.994, 0.7633], ["N", 0.6567, 0.1686, 0.8225], ["Si", 0.5226, 0.8355, 0.7568], ["Si", 0.4358, 0.1925, 0.7284], ["Si", 0.7174, 0.3353, 0.8429], ["Si", 0.3303, 0.0012, 0.9482], ["O", 0.3028, 0.621, 0.6792], ["O", 0.7135, 0.0086, 0.8631], ["O", 0.5199, 0.5036, 0.6254], ["Ta", 0.3412, 0.3439, 0.9383], ["O", 0.1492, 0.6297, 0.9255], ["O", 0.3312, 0.1526, 0.9624], ["O", 0.8534, 0.4845, 0.92], ["O", 0.2493, 0.8215, 0.6798], ["O", 0.3245, 0.9972, 0.9131], ["O", 0.9845, 0.4663, 0.9658], ["Si", 0.3122, 0.9679, 0.8776], ["Si", 0.3334, 0.2904, 0.7785], ["O", 0.8437, 0.6611, 0.8798], ["O", 0.6875, 0.8564, 0.9649], ["Si", 0.1972, 0.9019, 0.7045], ["O", 0.8861, 0.6699, 0.7696], ["N", 0.8168, 0.6715, 0.6261], ["Ta", 0.2939, 0.9883, 0.6471], ["O", 0.3124, 0.1459, 0.6253], ["O", 0.6966, 0.6584, 0.9263], ["O", 0.8158, 0.1012, 0.7842], ["O", 0.6016, 0.2411, 0.7188], ["O", 0.3286, 0.0148, 0.7253], ["Si", 0.8293, 0.9945, 0.9493], ["O", 0.9794, 0.9744, 0.6257], ["Si", 0.8341, 0.8331, 0.6385], ["O", 0.4476, 0.6879, 0.8279], ["O", 0.0172, 0.3619, 0.9143], ["O", 0.827, 0.6327, 0.9669], ["Si", 0.31, 0.6507, 0.9304]]}, "definitions": "The barrier for holes is the channel's valence edge less the insulator's, and that for electrons is the insulator's conduction edge less the channel's. By our own rule, the glass's valence edge passes over one filled level for every 20 anions, which in oxides usually puts it 0.2 to 0.7 eV under the highest, and with nitrogen can put it further. Its conduction edge passes over up to as many empty levels that are spread over fewer than ten atoms.", "run_times": ["r²SCAN and HSE06 on the channel's crystal (8 atoms): 8 s on 16 vCPUs (Intel Xeon).", "melt, quench and vibrations of the glass with PET-MAD, 6 runs (110 atoms): 2,217 to 2,674 s each on 4 vCPUs (AMD EPYC).", "r²SCAN relaxation of the glass in the DFT code, 6 runs (110 atoms): 264 to 508 s each on 16 vCPUs (AMD EPYC, Intel Xeon).", "levels of the glass in the DFT code, once with HSE06 and twice with dielectric-dependent PBE0, 6 runs (110 atoms): 208 to 388 s each on 16 vCPUs (AMD EPYC, Intel Xeon).", "melt and quench of the insulator on the channel with PET-MAD, 10 runs (283 atoms): 765 to 2,012 s each on 16 vCPUs (AMD EPYC, Intel Xeon).", "r²SCAN relaxation of the stack in the DFT code, 10 runs (379 atoms): 174 to 486 s each on 16 vCPUs (AMD EPYC, Intel Xeon)."]}